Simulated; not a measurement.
{"formula": "Rb4TlNp3Se8", "space_group": "R-3m", "property": "orbital make-up of the electronic states", "method": {"name": "r²SCAN+rVV10, with Löwdin's projections of the states", "program": "our DFT code", "known_error": "In our tests on 61 crystals, our DFT code and VASP agreed within 0.05 eV on a centre and 1 point on a share nine times in ten, but another choice of orbitals often changes a share by 10 to 60% of itself, and typically moves a centre by 0.1 eV, or by 0.3 for an early metal's d and 0.7 for a metal's p."}, "notes": ["Our DFT code projects the states on free atoms' orbitals, made orthogonal by Löwdin's method, and our own script averages over energy, so counts and shares are approximate.", "A shell's centre is the mean energy of the middle 80% of its filled states, over all its element's atoms, and its marks are the means around their 10% and 90% points. Its count includes its share of the bonds, so a formally empty shell has one too.", "Energies are from the Fermi level, and states are counted down to −12 eV, or −17 for Rb 4p, Tl 6s, Tl 6p, Np 6d and Se 4p. A shell may have gaps between its marks, so its centre is a mean and needn't be a level. Weight in a distant band can pull a mark far out, and the centre too.", "In reality the 5f states of Np are much changed by spin–orbit coupling and by correlation, which are left out, so their figures are only a rough guide.", "Densities of states are of both spins, and are converged to about 5%, except beside narrow peaks and in dips. Those at the Fermi level are averaged over about 0.1 eV, so beside a steep edge they take in its tail.", "The empty d shell of Rb isn't projected on, though those of Ca, Sr and Ba are. So the other atoms' figures take in part of that weight, and can read up to about a fifth higher than they would beside one of those three.", "The rest of the states lies in shells that aren't named, such as most elements' outer s, or in no orbital, as between the atoms. Most metals' empty p shells aren't projected on, so their neighbours' counts and shares take in part of that weight.", "The d shell of Np is wide enough to take in part of the neighbours' states, so its weight in the filled states and at the Fermi level can be too high.", "These states are calculated without spin–orbit coupling, which would split Rb 4p, Se 4p and Tl 6p.", "The remaining notes are on the crystal's structure and ground state.", "A partly filled 5f shell has several states in r²SCAN, and a calculation can end in one that is up to 0.1 eV per atom above the lowest, with another gap and another ranking of the magnetic orders.", "The ground state's moments on neptunium are the spins alone, without the orbital moments that spin–orbit coupling brings. The real moments on neptunium, and their order, may be quite different, or they may vanish.", "r²SCAN+rVV10 can give a metal moments that are too large, or that the real one lacks, and can choose the wrong order."], "caution": "The crystal's structure or ground state is in some doubt; see the notes after the results.", "values": {"filled_shells": {"Rb 4p": {"electrons_per_atom": 6.0, "centre_eV": -11.39, "lower_mark_eV": -11.8, "upper_mark_eV": -11.0}, "Tl 6s": {"electrons_per_atom": 1.7, "centre_eV": -4.45, "lower_mark_eV": -6.3, "upper_mark_eV": -0.3}, "Tl 6p": {"electrons_per_atom": 1.2, "centre_eV": null, "lower_mark_eV": null, "upper_mark_eV": -1.9}, "Np 6d": {"electrons_per_atom": 2.0, "centre_eV": null, "lower_mark_eV": null, "upper_mark_eV": -1.6}, "Np 5f": {"electrons_per_atom": 4.1, "centre_eV": -0.88, "lower_mark_eV": -2.0, "upper_mark_eV": -0.3}, "Se 4p": {"electrons_per_atom": 4.7, "centre_eV": -2.35, "lower_mark_eV": -3.5, "upper_mark_eV": -1.3}}, "states_at_the_fermi_level_per_eV_per_atom": 0.3, "mean_states_per_eV_per_atom_in_ranges_from_the_fermi_level": {"−1.5 to 0 eV": 0.64, "−0.3 to 0 eV": 0.47, "0 to 0.3 eV": 0.27, "0 to 1.5 eV": 0.38}, "shares_at_the_fermi_level_percent": {"Se 4p": 39, "Np 5f": 38, "Tl 6s": 14, "Np 6d": 6, "the rest": 3}, "states_at_the_fermi_level_per_eV_per_atom_of_its_element": {"Tl 6s": 0.65, "Tl 6p": 0.006, "Np 6d": 0.097, "Np 5f": 0.6, "Se 4p": 0.23}}, "structure": {"cell": {"a": 8.692, "c": 23.454}, "sites": [["Rb", "3a", 0, 0, 0], ["Rb", "9e", 0.5, 0, 0], ["Tl", "3b", 0, 0, 0.5], ["Np", "9d", 0.5, 0, 0.5], ["Se", "6c", 0, 0, 0.2332], ["Se", "18h", 0.1574, 0.8426, 0.1005]], "relaxed_in": "r²SCAN+rVV10", "starting_structure": "a calculated one from the Alexandria database"}, "ground_state": {"method": "r²SCAN+rVV10", "program": "our DFT code", "energy_above_hull_meV_per_atom": 16, "magnetic_order": "antiferromagnetic", "kind_of_order_is_decided_in_this_method": false}, "notes_on_the_results": {"notes": ["Part of Tl 6p lies far down, among the s bands, which pull its lower mark down to −12.5 eV, and can pull its centre too, which comes out at −4.52 eV, so neither is given as a value.", "Part of Np 6d lies far down, among the s bands, which pull its lower mark down to −12.5 eV, and can pull its centre too, which comes out at −3.94 eV, so neither is given as a value.", "Within 1.5 eV of the Fermi level the density of states, per eV and atom and averaged over about 0.1 eV, is highest (1.92) at −0.75 eV. It stays above half of that from −0.88 to −0.63 eV. Unaveraged, it is under 0.002, as in a gap or a very light band, from about +0.48 to +1.23 eV.", "The remaining notes are on the crystal's structure and ground state.", "The magnetic order is undecided, since the states that were compared may fill their orbitals differently.", "The ground state's Fermi level lies about 0.4 eV below a gap of about 0.8 eV, with 4 holes between them for every 32 atoms. r²SCAN puts the filled 5f levels of neptunium too high and the empty ones too low, which can close a gap.", "Spin–orbit coupling takes the ground state's density of states at the Fermi level from 0.30 to 0.36 per eV per atom."]}, "run_times": {"this_property": ["Our DFT code, r²SCAN+rVV10 single point with density of states (32 atoms, 5×5×5 k-mesh, 9×9×9 k-mesh for the density of states, spin-polarised): 23 min on 16 vCPUs (Intel Xeon)."]}}